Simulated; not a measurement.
{"material": "amorphous SiO₂/largely crystalline HfO₂ with an oxide layer of Gd", "family": "dipole layers between amorphous silica and largely crystalline hafnia", "design": {"dopant": "Gd", "codopant": null, "share": 50}, "added_cations_1e14_per_cm2": {"Gd": 7.26}, "method": "Learned potentials made this structure. NEP89 quenched the two films, and PET-MAD relaxed them, and then, with every mass set to 25 u, melted the middle of the stack at 5000 K, held it at 3200 K for 4.5 ps, cooled it to 1400 K in 9 ps and then to 100 K, and relaxed it. r²SCAN in VASP at 420 eV (PAW, Γ point, dipole correction) then relaxed it for up to 12 steps, towards 0.12 eV/Å. Atoms tagged 0 stayed where the potentials put them, and those tagged 2 moved as one body. A threshold shift is the vacuum step of a blank, which is the same stack with a layer of HfO₂, less this stack's. The learned potential is poor for open 4f shells, so it melted Y in place of Gd, and only the DFT relaxation tells the two apart. There Gd is trivalent, with its 4f electrons held in the core, so their levels are left out of the gap. Our DFT code has no PAW file of Eu, Gd or Yb with 4f in the core, so VASP calculated these cells. The undoped ones are our DFT code's.", "check_against_measurements": "This method missed its check: for six elements, differences between mean shifts were 0.32 V off, where 0.25 was allowed and predicting no change gives 0.44. That supports a large change's direction, and not its size. The other quantities are unchecked. Measured with Gd alone, in other stacks: about −0.35 V from a cap of unknown dose, though +0.11 V without the gate's silicon overlayer (Caraveo-Frescas et al., Applied Physics Letters, 2012).", "limits": "There is no silicon channel, gate metal or fixed charge, and the layer was put at the interface by hand. The potentials have no explicit long-range electrostatics. PET-MAD's energies favour large dipoles more than r²SCAN's do, so it probably exaggerates differences between layers. The slab's free faces can set its gap. The melt's height is fixed by an assumed volume for each oxide, which the added thickness mostly repeats.", "note": "This is one small glass. Its step scatters from glass to glass by 0.6 to 1.2 V, depending on the layer, so only the mean of many is a prediction. A state's shares are of its weight inside VASP's PAW spheres, and another division would give other shares.", "zero_of_the_shifts": "The blank only adds HfO₂ to HfO₂, which should shift nothing, yet its vacuum step lies 0.26 ± 0.05 V from that of the stack with no layer, for an unknown cause. So the zero of these shifts is unsure by about that much, and those from the blank were mostly more negative than the measured ones.", "threshold_shift_of_all_cells_V": {"mean": -0.396, "standard_error": 0.07, "cells": 127, "mean_from_the_stack_with_no_layer": -0.132}, "r2SCAN": {"vacuum_step_hafnia_less_silica_eV": -1.532, "slab_gap_eV": 3.734, "highest_filled_state_shares": {"O": 0.92, "Si": 0.0, "Hf": 0.06, "Gd": 0.02}, "lowest_empty_state_shares": {"O": 0.17, "Si": 0.0, "Hf": 0.83, "Gd": 0.0}, "threshold_shift_V": -0.061, "largest_force_left_eV_per_angstrom": 0.244, "dopants": {"Gd": {"effective_coordination_number": 5.43, "oxygen_bond_angstrom": 2.312, "share_of_its_oxygens_on_Si": 0.34, "share_of_its_oxygens_on_Hf": 0.72}}, "Si_O_Si_bridges": 43, "oxygens_on_one_Si": 10, "O_O_bonds": 0}, "structure_from_the_learned_potentials": {"cell_angstrom": [10.5, 10.5, 29.0], "elements": "O O O Si O O Si O O Si Si Si O O Si Si O Si O Si O Si Si Si O O Si O Si O O O Si Si O O Si O O Si O O Si O O O O O O O O O O Si O Si Si O O Si O O O O O O O O Si O O O O O O O Hf Hf Hf Hf Hf Hf O Hf O Hf O O O O Hf O Hf O O O Hf O O Hf O O O O O O Hf Hf O O O O Hf Hf O O O O O O O O O O Hf O O O O O Hf Hf Hf Hf O Hf O Hf O O O O O Hf O O O O O Gd O Gd O O O Gd O Gd Gd Gd Gd O O Gd", "tags": "10010000100000111011110111110010001010000100001011110011000110000111010121122221211111121222112222112211111121212121211121222121221122221212122111111111111111111111", "positions_angstrom": [[0.77, 0.237, 12.768], [1.394, 6.51, 7.356], [8.62, 4.161, 5.098], [0.543, 6.458, 11.091], [8.257, 10.079, 8.638], [5.277, 7.773, 5.57], [3.845, 8.242, 6.138], [9.301, 0.424, 6.537], [5.237, 8.315, 10.082], [4.896, 7.31, 8.849], [1.675, 0.043, 8.724], [8.517, 4.153, 8.226], [9.757, 8.275, 7.27], [2.667, 0.768, 7.687], [8.721, 0.079, 10.15], [6.945, 2.184, 11.016], [5.629, 2.236, 11.97], [6.628, 7.547, 6.424], [4.244, 5.947, 9.452], [0.362, 0.069, 11.226], [4.046, 2.082, 9.886], [6.352, 9.105, 14.22], [4.367, 3.67, 6.141], [4.89, 8.208, 11.669], [9.713, 9.419, 10.803], [10.073, 5.162, 11.406], [8.47, 4.779, 11.213], [0.477, 7.433, 12.44], [2.022, 5.938, 5.973], [6.277, 7.185, 7.991], [7.421, 10.252, 14.598], [3.202, 4.806, 6.007], [3.911, 0.792, 6.676], [8.727, 9.536, 7.188], [6.505, 2.626, 9.493], [3.847, 7.892, 7.742], [0.583, 7.281, 14.094], [3.892, 2.138, 5.718], [4.679, 3.568, 7.73], [0.535, 7.675, 8.076], [0.061, 2.708, 6.267], [6.84, 7.802, 15.098], [7.195, 4.681, 5.769], [7.486, 8.92, 6.356], [1.434, 8.998, 8.32], [0.747, 5.16, 5.256], [6.17, 8.433, 12.71], [3.81, 9.864, 5.896], [0.207, 7.089, 9.61], [7.382, 0.613, 10.898], [8.091, 3.196, 11.567], [3.035, 1.904, 12.545], [7.202, 4.192, 7.307], [10.064, 4.243, 5.918], [4.896, 9.736, 14.683], [3.662, 5.635, 10.946], [5.148, 2.332, 8.659], [7.341, 6.294, 5.708], [0.371, 0.977, 8.523], [4.087, 2.519, 11.478], [1.753, 0.03, 10.35], [2.702, 7.331, 5.384], [9.688, 4.899, 7.369], [8.979, 2.593, 8.343], [5.714, 4.137, 5.291], [2.09, 5.946, 11.025], [9.82, 1.242, 10.724], [8.257, 4.905, 9.604], [9.943, 1.676, 7.391], [4.579, 6.599, 11.9], [5.21, 1.019, 7.672], [3.676, 9.13, 12.048], [9.966, 0.793, 23.902], [9.947, 9.859, 20.247], [3.715, 1.441, 17.015], [1.217, 3.186, 21.886], [2.969, 4.603, 22.367], [1.217, 1.941, 23.474], [8.222, 7.185, 23.477], [0.815, 3.036, 19.717], [6.469, 4.604, 22.366], [7.802, 7.02, 20.162], [1.925, 8.077, 14.706], [3.406, 7.018, 16.108], [9.628, 7.022, 19.718], [0.677, 4.601, 16.046], [4.626, 3.443, 18.507], [8.228, 8.435, 21.894], [0.596, 10.4, 17.575], [1.218, 5.714, 22.086], [9.969, 9.85, 22.38], [1.22, 8.435, 21.893], [1.224, 9.8, 19.422], [5.568, 10.457, 18.454], [9.972, 8.482, 23.856], [2.968, 8.484, 23.85], [8.218, 1.938, 23.472], [2.966, 3.236, 23.842], [1.641, 7.953, 18.88], [4.195, 3.436, 16.5], [9.967, 3.234, 23.847], [4.717, 0.465, 22.083], [7.258, 6.634, 18.178], [7.404, 3.888, 17.993], [6.774, 1.708, 19.957], [7.664, 5.322, 15.388], [5.722, 5.24, 18.526], [1.717, 1.494, 17.021], [4.72, 5.718, 22.078], [4.222, 8.374, 17.302], [6.466, 3.235, 23.838], [1.9, 4.745, 19.696], [2.966, 9.852, 22.376], [8.336, 6.963, 16.448], [2.973, 6.041, 23.895], [7.998, 1.051, 16.904], [8.22, 0.462, 22.087], [9.542, 1.924, 19.398], [0.79, 3.188, 17.657], [4.814, 6.686, 19.472], [2.968, 0.795, 23.898], [9.922, 5.775, 17.195], [1.216, 0.463, 22.089], [4.715, 3.192, 21.883], [6.468, 9.853, 22.375], [6.727, 8.814, 19.999], [6.47, 6.042, 23.894], [9.796, 7.883, 14.952], [8.224, 3.186, 21.885], [8.22, 5.715, 22.083], [8.076, 3.208, 19.751], [4.733, 8.644, 19.233], [4.716, 1.941, 23.468], [4.721, 7.188, 23.473], [9.969, 6.04, 23.899], [9.97, 4.601, 22.371], [10.053, 3.123, 15.113], [1.22, 7.186, 23.478], [2.025, 1.414, 19.242], [6.471, 8.484, 23.847], [6.824, 4.974, 20.302], [4.719, 8.44, 21.891], [6.466, 0.795, 23.896], [0.786, 6.208, 18.848], [9.821, 4.387, 20.239], [1.993, 5.868, 17.028], [3.91, 4.148, 11.479], [8.543, 8.856, 17.274], [4.697, 5.384, 16.779], [1.148, 2.324, 13.704], [2.364, 3.33, 15.532], [9.417, 10.06, 15.807], [5.795, 2.663, 15.67], [0.758, 5.695, 14.394], [4.29, 6.488, 14.517], [4.582, 1.533, 19.628], [7.523, 5.688, 12.09], [8.091, 0.023, 18.986], [5.811, 0.496, 16.352], [6.269, 6.087, 13.784], [2.788, 9.929, 13.733], [1.415, 0.759, 15.162], [3.266, 9.823, 20.151], [7.956, 3.212, 16.049]]}, "structure_after_r2SCAN": {"cell_angstrom": [10.5, 10.5, 29.0], "elements": "O O O Si O O Si O O Si Si Si O O Si Si O Si O Si O Si Si Si O O Si O Si O O O Si Si O O Si O O Si O O Si O O O O O O O O O O Si O Si Si O O Si O O O O O O O O Si O O O O O O O Hf Hf Hf Hf Hf Hf O Hf O Hf O O O O Hf O Hf O O O Hf O O Hf O O O O O O Hf Hf O O O O Hf Hf O O O O O O O O O O Hf O O O O O Hf Hf Hf Hf O Hf O Hf O O O O O Hf O O O O O Gd O Gd O O O Gd O Gd Gd Gd Gd O O Gd", "tags": "10010000100000111011110111110010001010000100001011110011000110000111010121122221211111121222112222112211111121212121211121222121221122221212122111111111111111111111", "positions_angstrom": [[0.684, 0.196, 12.752], [1.394, 6.51, 7.356], [8.62, 4.161, 5.098], [0.536, 6.51, 11.032], [8.257, 10.079, 8.638], [5.277, 7.773, 5.57], [3.845, 8.242, 6.138], [9.301, 0.424, 6.537], [5.212, 8.35, 10.022], [4.896, 7.31, 8.849], [1.675, 0.043, 8.724], [8.517, 4.153, 8.226], [9.757, 8.275, 7.27], [2.667, 0.768, 7.687], [8.682, 0.068, 10.148], [6.982, 2.234, 10.997], [5.677, 2.31, 11.958], [6.628, 7.547, 6.424], [4.252, 5.936, 9.443], [0.314, -0.025, 11.213], [4.057, 2.105, 9.881], [6.564, 9.41, 13.836], [4.367, 3.67, 6.141], [4.827, 8.281, 11.591], [9.63, 9.373, 10.79], [9.974, 5.329, 11.474], [8.39, 4.875, 11.22], [0.636, 7.675, 12.2], [2.022, 5.938, 5.973], [6.277, 7.185, 7.991], [7.746, 10.49, 14.011], [3.202, 4.806, 6.007], [3.911, 0.792, 6.676], [8.727, 9.536, 7.188], [6.511, 2.655, 9.478], [3.847, 7.892, 7.742], [0.677, 7.567, 13.844], [3.892, 2.138, 5.718], [4.679, 3.568, 7.73], [0.535, 7.675, 8.076], [0.061, 2.708, 6.267], [6.955, 8.184, 14.865], [7.195, 4.681, 5.769], [7.486, 8.92, 6.356], [1.434, 8.998, 8.32], [0.747, 5.16, 5.256], [6.204, 8.559, 12.456], [3.81, 9.864, 5.896], [0.168, 7.076, 9.558], [7.363, 0.652, 10.879], [8.13, 3.25, 11.547], [3.121, 1.812, 12.468], [7.202, 4.192, 7.307], [10.064, 4.243, 5.918], [5.193, 10.236, 14.233], [3.625, 5.637, 10.918], [5.148, 2.332, 8.659], [7.341, 6.294, 5.708], [0.371, 0.977, 8.523], [4.143, 2.546, 11.458], [1.711, 0.001, 10.35], [2.702, 7.331, 5.384], [9.688, 4.899, 7.369], [8.979, 2.593, 8.343], [5.714, 4.137, 5.291], [2.029, 5.848, 10.944], [9.814, 1.202, 10.714], [8.262, 4.931, 9.593], [9.943, 1.676, 7.391], [4.46, 6.676, 11.871], [5.21, 1.019, 7.672], [3.615, 9.238, 11.864], [10.068, 1.085, 23.343], [10.069, 10.122, 19.744], [3.876, 1.802, 16.58], [1.319, 3.478, 21.328], [3.072, 4.896, 21.809], [1.319, 2.233, 22.915], [8.325, 7.478, 22.918], [0.948, 3.24, 19.263], [6.571, 4.897, 21.808], [7.944, 7.334, 19.666], [1.839, 8.417, 14.662], [3.392, 7.45, 15.903], [9.771, 7.309, 19.277], [0.852, 4.838, 15.641], [4.756, 3.886, 17.934], [8.33, 8.727, 21.336], [0.8, 10.622, 17.184], [1.321, 6.006, 21.528], [10.072, 10.142, 21.821], [1.322, 8.727, 21.335], [1.344, 9.921, 18.948], [5.695, 10.784, 18.033], [10.075, 8.774, 23.298], [3.07, 8.776, 23.291], [8.32, 2.231, 22.913], [3.069, 3.528, 23.284], [1.725, 8.09, 18.362], [4.246, 3.788, 15.98], [10.07, 3.527, 23.289], [4.82, 0.757, 21.525], [7.426, 7.0, 17.728], [7.559, 4.225, 17.447], [6.885, 2.133, 19.406], [7.765, 5.714, 15.108], [5.916, 5.598, 17.877], [1.882, 1.744, 16.673], [4.822, 6.01, 21.52], [4.103, 8.967, 16.9], [6.568, 3.527, 23.279], [2.103, 4.907, 19.296], [3.068, 10.144, 21.818], [8.54, 7.33, 16.05], [3.075, 6.333, 23.337], [8.164, 1.402, 16.39], [8.322, 0.754, 21.529], [9.66, 2.235, 18.961], [0.907, 3.417, 17.215], [4.877, 7.032, 18.7], [3.07, 1.087, 23.34], [10.125, 6.07, 16.775], [1.318, 0.755, 21.53], [4.818, 3.484, 21.325], [6.57, 10.145, 21.817], [6.819, 9.116, 19.538], [6.572, 6.334, 23.336], [9.8, 8.111, 14.538], [8.326, 3.478, 21.327], [8.323, 6.007, 21.525], [8.21, 3.563, 19.193], [4.847, 9.01, 18.778], [4.819, 2.233, 22.909], [4.823, 7.48, 22.915], [10.071, 6.332, 23.341], [10.072, 4.893, 21.813], [10.166, 3.471, 14.651], [1.322, 7.479, 22.92], [2.174, 1.69, 18.81], [6.573, 8.776, 23.289], [6.896, 5.308, 19.733], [4.821, 8.732, 21.333], [6.568, 1.087, 23.338], [0.883, 6.341, 18.462], [9.993, 4.728, 19.68], [2.23, 5.932, 16.698], [3.876, 4.162, 11.514], [8.777, 9.212, 16.858], [4.949, 5.722, 15.995], [1.117, 2.47, 13.282], [2.453, 3.586, 15.033], [9.664, 10.38, 15.257], [5.845, 3.05, 15.143], [0.973, 6.004, 14.08], [4.296, 7.604, 14.259], [4.695, 1.966, 19.119], [7.341, 5.712, 12.049], [8.254, 0.342, 18.489], [5.984, 0.888, 15.921], [6.121, 6.378, 13.785], [2.999, 10.117, 13.635], [1.406, 1.055, 14.881], [3.316, 10.054, 19.673], [8.064, 3.551, 15.44]]}, "run_times": ["melt and quench of 2 cells with the learned potential PET-MAD, 64 runs (164 atoms): 2,354 to 4,982 s each on 4 vCPUs (AMD EPYC, Intel Xeon).", "r²SCAN relaxation in VASP, 128 runs (164 atoms): 1,077 to 14,718 s each on 16 vCPUs (AMD EPYC, Intel Xeon).", "HSE06 single point in VASP, 4 runs (164 atoms): 1,086 to 1,858 s each on 16 vCPUs (AMD EPYC)."]}